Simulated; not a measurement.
{"formula": "Sc3AgIn2", "space_group": "P4/mmm", "property": "orbital make-up of the electronic states", "method": {"name": "r²SCAN, with Löwdin's projections of the states", "program": "our DFT code", "known_error": "In our tests on 61 crystals, our DFT code and VASP agreed within 0.05 eV on a centre and 1 point on a share nine times in ten, but another choice of orbitals often changes a share by 10 to 60% of itself, and typically moves a centre by 0.1 eV, or by 0.3 for an early metal's d and 0.7 for a metal's p."}, "notes": ["Our DFT code projects the states on free atoms' orbitals, made orthogonal by Löwdin's method, and our own script averages over energy, so counts and shares are approximate.", "A shell's centre is the mean energy of the middle 80% of its filled states, over all its element's atoms, and its marks are the means around their 10% and 90% points. Its count includes its share of the bonds, so a formally empty shell has one too.", "Energies are from the Fermi level, and states are counted down to −12 eV, or −17 for Sc 3d, In 5s and In 5p. A shell may have gaps between its marks, so its centre is a mean and needn't be a level. Weight in a distant band can pull a mark far out, and the centre too.", "Densities of states are of both spins, and are converged to about 5%, except beside narrow peaks and in dips. Those at the Fermi level are averaged over about 0.1 eV, so beside a steep edge they take in its tail.", "The rest of the states lies in shells that aren't named, such as most elements' outer s, or in no orbital, as between the atoms. Most metals' empty p shells aren't projected on, so their neighbours' counts and shares take in part of that weight.", "The d shell of Sc is wide enough to take in part of the neighbours' states, so its weight in the filled states and at the Fermi level can be too high.", "These states are calculated without spin–orbit coupling, which would split In 5p.", "The remaining notes are on the crystal's structure and ground state.", "r²SCAN can give a metal moments that are too large, or that the real one lacks, and can choose the wrong order."], "structure": {"cell": {"a": 3.353, "c": 11.514}, "sites": [["Sc", "1a", 0, 0, 0], ["Sc", "2g", 0, 0, 0.3486], ["Ag", "1d", 0.5, 0.5, 0.5], ["In", "2h", 0.5, 0.5, 0.1765]], "relaxed_in": "r²SCAN", "starting_structure": "a calculated one from the Alexandria database"}, "values": {"filled_shells": {"Sc 3d": {"electrons_per_atom": 1.9, "centre_eV": -1.61, "lower_mark_eV": -5.1, "upper_mark_eV": -0.2}, "Ag 4d": {"electrons_per_atom": 9.7, "centre_eV": -5.37, "lower_mark_eV": -5.8, "upper_mark_eV": -4.7}, "In 5s": {"electrons_per_atom": 1.2, "centre_eV": -5.97, "lower_mark_eV": -8.0, "upper_mark_eV": -3.0}, "In 5p": {"electrons_per_atom": 2.5, "centre_eV": -2.53, "lower_mark_eV": -6.1, "upper_mark_eV": -0.7}}, "states_at_the_fermi_level_per_eV_per_atom": 0.57, "mean_states_per_eV_per_atom_in_ranges_from_the_fermi_level": {"−1.5 to 0 eV": 0.59, "−0.3 to 0 eV": 0.65, "0 to 0.3 eV": 0.65, "0 to 1.5 eV": 0.99}, "shares_at_the_fermi_level_percent": {"Sc 3d": 76, "In 5p": 12, "Ag 4d": 2, "In 5s": 1, "the rest": 10}, "states_at_the_fermi_level_per_eV_per_atom_of_its_element": {"Sc 3d": 0.86, "Ag 4d": 0.066, "In 5s": 0.013, "In 5p": 0.2}}, "ground_state": {"method": "r²SCAN", "program": "our DFT code", "energy_above_hull_meV_per_atom": 19, "magnetic_order": "antiferromagnetic"}, "notes_on_the_results": {"notes": ["Within 1.5 eV of the Fermi level the density of states, per eV and atom and averaged over about 0.1 eV, is highest (1.41) at the upper end of that range. Within 1.5 eV of the Fermi level it is lowest (0.47) at −1.35 eV."]}, "run_times": {"this_property": ["Our DFT code, r²SCAN single point with density of states (12 atoms, 363 k-points, 1,200-point k-mesh for the density of states, spin-polarised): 45 s on 16 vCPUs (AMD EPYC)."]}}